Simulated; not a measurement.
{"formula": "ScRhSi", "space_group": "Pnma", "property": "phonon-limited electrical resistivity", "method": {"name": "Harmonic phonons and their coupling to the electrons by linear response in r²SCAN, without spin–orbit coupling, and then the Boltzmann equation, whose result our own script scales to the converged plasma energy", "program": "dft", "known_error": "In our tests it gave 0.35 to 1.6 times the measured resistivities of 37 compounds, and typically 0.85 times."}, "notes": ["The mesh of phonons stands for a supercell 12 Å wide. The electrons' smearing of 0.4 eV, with which the phonons were calculated, can hide a weak charge-density wave. For the sums over the Fermi surface, the phonons and their coupling were interpolated onto a much denser mesh.", "The resistivity that is given without an axis is the inverse of the conductivity's mean over directions, the mean free path is a mean too, and the plasma energy a root mean square.", "In our tests on 20 superconductors, λ in r²SCAN was typically 1.5 times the value inferred from experiment."], "caution": "Some of these results are doubtful; see the notes after them.", "structure": {"cell": {"a": 6.513, "b": 4.059, "c": 7.219}, "sites": [["Sc", "4c", 0.0075, 0.25, 0.1905], ["Rh", "4c", 0.1556, 0.25, 0.5636], ["Si", "4c", 0.2872, 0.25, 0.8866]], "relaxed_in": "r²SCAN", "starting_structure": "a calculated one from the Materials Project"}, "values": {"resistivity_300K_microohm_cm": 45, "resistivity_by_axis_300K_microohm_cm": {"a": 73, "b": 31, "c": 48}, "resistivity_rise_300K_percent_per_K": 0.38, "resistivity_77K_microohm_cm": 5.5, "resistivity_of_8nm_wire_along_best_of_three_axes_300K_microohm_cm": 46, "current_weighted_mean_free_path_300K_nm": 6.4, "drude_lifetime_300K_fs": 15, "electronic_thermal_conductivity_by_wiedemann_franz_300K_W_per_m_K": 16, "plasma_energy_eV": 2.7, "plasma_energy_by_axis_eV": {"a": 2.1, "b": 3.1, "c": 2.6}, "root_mean_square_fermi_speed_1e6_m_per_s": 0.36, "states_of_both_spins_at_fermi_level_per_eV_per_atom": 0.34, "electron_phonon_coupling_lambda": 0.28, "transport_electron_phonon_coupling": 0.29, "phonon_energy_below_which_half_of_the_transport_coupling_lies_meV": 21, "phonon_energy_below_which_half_of_the_resistivity_at_77K_lies_meV": 17}, "ground_state": {"method": "r²SCAN", "program": "dft", "energy_above_hull_meV_per_atom": 0, "magnetic_order": "none"}, "notes_on_the_results": {"notes": ["In μΩ cm, the resistivity is 1207 times the transport coupling, λ_tr, over the square of the plasma energy in eV, times 0.92 for how fully 300 K excites the phonons, and times 0.98 for the rest: the current favours the states that scatter least, and the bands change within kT of the Fermi level. The rise with temperature and the value at 77 K are by Ziman's formula, which at 77 K lay 10 to 80% above the full Boltzmann equation in our tests.", "The wire is a square one along b, the best of three directions at right angles, whose walls scatter every electron diffusely. Wires in other directions may differ: in our two tests on cubic metals, they gave up to 7% more in NiAl, and about twice as much in ReO₃.", "The mean free path isn't scaled to the converged plasma energy, and its convergence with the mesh for the Fermi surface wasn't checked. With an eighth of the points on the mesh for the Fermi surface, the resistivity comes out within 1%, and the wire's differs by under 1%. The full mesh's density of states is within 3% of the converged one. The phonons' own mesh wasn't refined. At q = (0, 0, 0.5), q = (0, 0.5, 0), q = (0, 0.5, 0.5), q = (0.5, 0, 0.5), q = (0.5, 0.5, 0) and q = (0.5, 0.5, 0.5) in the reciprocal axes of the cell that is given, where a distortion would double the primitive cell, the phonons are merely interpolated, so an instability there could be missed.", "The remaining notes are on the crystal's structure and ground state.", "Learned potentials relaxed some other structures of this formula and put them higher, and DFT didn't calculate them, so one may still be lower."]}, "run_times": {"this_property": ["r²SCAN single point, 2 runs (12 atoms): 9 s (54 k-points) and 32 s (450 k-points) on 4 vCPUs (Intel Xeon).", "r²SCAN relaxation (12 atoms, 224 k-points, 3 steps): 4 s on 16 vCPUs (AMD EPYC).", "r²SCAN DFPT electron–phonon coupling with its ground state, Boltzmann resistivity and Eliashberg equations (12 atoms, 324 k-points, 12-point q-mesh, 6,144-point fine k- and q-mesh): 40 min on 60 vCPUs (Intel Xeon).", "Together these used 40 vCPU-hours."]}}